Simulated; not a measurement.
{"series": "Core levels of the products of the adsorption of Sn(NMe2)4 on Si₀.₅Ge₀.₅(100)", "what_changes": "how the surface is ended", "about": "These values are gathered from the members' own records, and the series may have further members that aren't given here. A pair of members is compared in the methods that have both. The methods disagree on it if two put it in opposite orders, each by more than any stated margin, and it's otherwise too close to tell if one is within that margin. Signs are counted likewise. A percentage is null where the mean size is within the margin. Agreement between methods doesn't show that they're right.", "quantities": [{"quantity": "Sn 3d5/2 binding energy from the clean face's vacuum level, in eV", "methods_and_checks": ["Plane-wave PAW DFT in VASP 6.6.1, as the difference of total energies with and without a core hole, corrected on a surface for the hole's periodic images. Each functional takes the same structure, which r²SCAN+rVV10 in our DFT code relaxed, mostly from a learned potential's proposal. Each element's binding energies are tied to one measured line, so the functionals' agreement on their size shows little, and it's their changes between members that test them. The runs have a frozen core, and on our test molecules r²SCAN's 2p shifts of Al, Si, P and S were on average 6 to 7% larger than all-electron PySCF's, by up to 0.6 eV, and some metals' were off by as large a share or more. A small shift whose initial- and final-state parts nearly cancel can be off by a larger one. A member with unlike atoms of an element gives the sort that its note names. Unless the quantity names an element, that atom can be of another element from one member to the next, as the one that binds comes first. Outside metals each face has its own zero, its vacuum level, so a change of binding energy between faces includes that of their potentials, and spectra wouldn't show it as it stands. Members can differ in their site and coverage, and their own records have the known errors."], "members": [{"member": "bare Si₀.₅Ge₀.₅(100), with buckled dimers (p(2×2))", "note": "3d5/2 of Sn in C6H18N3Sn, bonded to 3 N, and to Ge of the surface; its sort is unchecked against measurements", "r²SCAN": 491.33, "HSE06": 491.4, "PBEsol": 491.03}, {"member": "Si₀.₅Ge₀.₅(100)-(2×1), with one H on each dimer atom", "note": "3d5/2 of Sn in C6H18N3Sn, bonded to 3 N, and to Ge of the surface; its sort is unchecked against measurements", "r²SCAN": 490.35, "HSE06": 490.39, "PBEsol": 490.17}, {"member": "Si₀.₅Ge₀.₅(100), with OH on each dimer's Si and H on its Ge, on alternate sides of the row", "note": "3d5/2 of Sn in C8H26N4Sn, bonded to 4 N, and to Ge of the surface; its sort is unchecked against measurements", "r²SCAN": 490.7, "HSE06": 490.8, "PBEsol": 490.45}], "agreement": {"margin": 0.1, "all methods": {"on_each_member's_sign": {"agree": 3, "disagree": 0}, "on_each_pair's_order": {"agree": 3, "disagree": 0}}, "HSE06 against r²SCAN": {"on_each_member's_sign": {"agree": 3, "disagree": 0}, "on_each_pair's_order": {"agree": 3, "disagree": 0}, "mean_difference": 0.07, "mean_absolute_difference_as_percent_of_the_mean_size": 0.0, "mean_absolute_difference_in_changes_between_members_as_percent_of_their_mean_size": 6.1}, "PBEsol against r²SCAN": {"on_each_member's_sign": {"agree": 3, "disagree": 0}, "on_each_pair's_order": {"agree": 3, "disagree": 0}, "mean_difference": -0.243, "mean_absolute_difference_as_percent_of_the_mean_size": 0.0, "mean_absolute_difference_in_changes_between_members_as_percent_of_their_mean_size": 12.2}}}, {"quantity": "shift from free Sn(NMe2)4's Sn bonded to 4 N, in eV", "methods_and_checks": ["Plane-wave PAW DFT in VASP 6.6.1, as the difference of total energies with and without a core hole, corrected on a surface for the hole's periodic images. Each functional takes the same structure, which r²SCAN+rVV10 in our DFT code relaxed, mostly from a learned potential's proposal. Each element's binding energies are tied to one measured line, so the functionals' agreement on their size shows little, and it's their changes between members that test them. The runs have a frozen core, and on our test molecules r²SCAN's 2p shifts of Al, Si, P and S were on average 6 to 7% larger than all-electron PySCF's, by up to 0.6 eV, and some metals' were off by as large a share or more. A small shift whose initial- and final-state parts nearly cancel can be off by a larger one. A member with unlike atoms of an element gives the sort that its note names. Unless the quantity names an element, that atom can be of another element from one member to the next, as the one that binds comes first. Outside metals each face has its own zero, its vacuum level, so a change of binding energy between faces includes that of their potentials, and spectra wouldn't show it as it stands. Members can differ in their site and coverage, and their own records have the known errors."], "members": [{"member": "bare Si₀.₅Ge₀.₅(100), with buckled dimers (p(2×2))", "note": "3d5/2 of Sn in C6H18N3Sn, bonded to 3 N, and to Ge of the surface; counted from free Sn(NMe2)4's Sn bonded to 4 N; its sort is unchecked against measurements", "r²SCAN": -0.14, "HSE06": -0.18, "PBEsol": -0.3}, {"member": "Si₀.₅Ge₀.₅(100)-(2×1), with one H on each dimer atom", "note": "3d5/2 of Sn in C6H18N3Sn, bonded to 3 N, and to Ge of the surface; counted from free Sn(NMe2)4's Sn bonded to 4 N; its sort is unchecked against measurements", "r²SCAN": -1.13, "HSE06": -1.19, "PBEsol": -1.15}, {"member": "Si₀.₅Ge₀.₅(100), with OH on each dimer's Si and H on its Ge, on alternate sides of the row", "note": "3d5/2 of Sn in C8H26N4Sn, bonded to 4 N, and to Ge of the surface; counted from free Sn(NMe2)4's Sn bonded to 4 N; its sort is unchecked against measurements", "r²SCAN": -0.78, "HSE06": -0.78, "PBEsol": -0.88}], "agreement": {"margin": 0.1, "all methods": {"on_each_member's_sign": {"agree": 3, "disagree": 0}, "on_each_pair's_order": {"agree": 3, "disagree": 0}}, "HSE06 against r²SCAN": {"on_each_member's_sign": {"agree": 3, "disagree": 0}, "on_each_pair's_order": {"agree": 3, "disagree": 0}, "mean_difference": -0.0333, "mean_absolute_difference_as_percent_of_the_mean_size": 4.9, "mean_absolute_difference_in_changes_between_members_as_percent_of_their_mean_size": 6.1}, "PBEsol against r²SCAN": {"on_each_member's_sign": {"agree": 3, "disagree": 0}, "on_each_pair's_order": {"agree": 3, "disagree": 0}, "mean_difference": -0.0933, "mean_absolute_difference_as_percent_of_the_mean_size": 13.7, "mean_absolute_difference_in_changes_between_members_as_percent_of_their_mean_size": 14.1}}}, {"quantity": "N 1s binding energy from the clean face's vacuum level, in eV", "methods_and_checks": ["Plane-wave PAW DFT in VASP 6.6.1, as the difference of total energies with and without a core hole, corrected on a surface for the hole's periodic images. Each functional takes the same structure, which r²SCAN+rVV10 in our DFT code relaxed, mostly from a learned potential's proposal. Each element's binding energies are tied to one measured line, so the functionals' agreement on their size shows little, and it's their changes between members that test them. The runs have a frozen core, and on our test molecules r²SCAN's 2p shifts of Al, Si, P and S were on average 6 to 7% larger than all-electron PySCF's, by up to 0.6 eV, and some metals' were off by as large a share or more. A small shift whose initial- and final-state parts nearly cancel can be off by a larger one. A member with unlike atoms of an element gives the sort that its note names. Unless the quantity names an element, that atom can be of another element from one member to the next, as the one that binds comes first. Outside metals each face has its own zero, its vacuum level, so a change of binding energy between faces includes that of their potentials, and spectra wouldn't show it as it stands. Members can differ in their site and coverage, and their own records have the known errors."], "members": [{"member": "bare Si₀.₅Ge₀.₅(100), with buckled dimers (p(2×2))", "note": "1s of N in C6H18N3Sn, bonded to 2 C and Sn, and to Si of the surface; its sort is unchecked against measurements", "r²SCAN": 404.28, "HSE06": 404.29, "PBEsol": 404.29}, {"member": "Si₀.₅Ge₀.₅(100)-(2×1), with one H on each dimer atom", "note": "1s of N in C2H6N, bonded to 2 C, and to Si of the surface; its sort is unchecked against measurements", "r²SCAN": 402.79, "HSE06": 402.78, "PBEsol": 402.89}, {"member": "Si₀.₅Ge₀.₅(100), with OH on each dimer's Si and H on its Ge, on alternate sides of the row", "note": "1s of N in C8H26N4Sn, bonded to H, 2 C and Sn; the mean of 1 at 403.84 and 1 at 404.34 in r²SCAN; its sort is unchecked against measurements", "r²SCAN": 404.09, "HSE06": 404.13, "PBEsol": 404.11}], "agreement": {"margin": 0.1, "all methods": {"on_each_member's_sign": {"agree": 3, "disagree": 0}, "on_each_pair's_order": {"agree": 3, "disagree": 0}}, "HSE06 against r²SCAN": {"on_each_member's_sign": {"agree": 3, "disagree": 0}, "on_each_pair's_order": {"agree": 3, "disagree": 0}, "mean_difference": 0.0133, "mean_absolute_difference_as_percent_of_the_mean_size": 0.0, "mean_absolute_difference_in_changes_between_members_as_percent_of_their_mean_size": 3.4}, "PBEsol against r²SCAN": {"on_each_member's_sign": {"agree": 3, "disagree": 0}, "on_each_pair's_order": {"agree": 3, "disagree": 0}, "mean_difference": 0.0433, "mean_absolute_difference_as_percent_of_the_mean_size": 0.0, "mean_absolute_difference_in_changes_between_members_as_percent_of_their_mean_size": 6.0}}}, {"quantity": "shift from free Sn(NMe2)4's N bonded to 2 C and Sn, in eV", "methods_and_checks": ["Plane-wave PAW DFT in VASP 6.6.1, as the difference of total energies with and without a core hole, corrected on a surface for the hole's periodic images. Each functional takes the same structure, which r²SCAN+rVV10 in our DFT code relaxed, mostly from a learned potential's proposal. Each element's binding energies are tied to one measured line, so the functionals' agreement on their size shows little, and it's their changes between members that test them. The runs have a frozen core, and on our test molecules r²SCAN's 2p shifts of Al, Si, P and S were on average 6 to 7% larger than all-electron PySCF's, by up to 0.6 eV, and some metals' were off by as large a share or more. A small shift whose initial- and final-state parts nearly cancel can be off by a larger one. A member with unlike atoms of an element gives the sort that its note names. Unless the quantity names an element, that atom can be of another element from one member to the next, as the one that binds comes first. Outside metals each face has its own zero, its vacuum level, so a change of binding energy between faces includes that of their potentials, and spectra wouldn't show it as it stands. Members can differ in their site and coverage, and their own records have the known errors."], "members": [{"member": "bare Si₀.₅Ge₀.₅(100), with buckled dimers (p(2×2))", "note": "1s of N in C6H18N3Sn, bonded to 2 C and Sn, and to Si of the surface; counted from free Sn(NMe2)4's N bonded to 2 C and Sn; its sort is unchecked against measurements", "r²SCAN": 0.9, "HSE06": 0.85, "PBEsol": 0.74}, {"member": "Si₀.₅Ge₀.₅(100)-(2×1), with one H on each dimer atom", "note": "1s of N in C2H6N, bonded to 2 C, and to Si of the surface; counted from free Sn(NMe2)4's N bonded to 2 C and Sn; its sort is unchecked against measurements", "r²SCAN": -0.59, "HSE06": -0.66, "PBEsol": -0.66}, {"member": "Si₀.₅Ge₀.₅(100), with OH on each dimer's Si and H on its Ge, on alternate sides of the row", "note": "1s of N in C8H26N4Sn, bonded to H, 2 C and Sn; the mean of 1 at 0.47 and 1 at 0.96 in r²SCAN; counted from free Sn(NMe2)4's N bonded to 2 C and Sn; its sort is unchecked against measurements", "r²SCAN": 0.71, "HSE06": 0.69, "PBEsol": 0.56}], "agreement": {"margin": 0.1, "all methods": {"on_each_member's_sign": {"agree": 3, "disagree": 0}, "on_each_pair's_order": {"agree": 3, "disagree": 0}}, "HSE06 against r²SCAN": {"on_each_member's_sign": {"agree": 3, "disagree": 0}, "on_each_pair's_order": {"agree": 3, "disagree": 0}, "mean_difference": -0.0467, "mean_absolute_difference_as_percent_of_the_mean_size": 6.4, "mean_absolute_difference_in_changes_between_members_as_percent_of_their_mean_size": 3.4}, "PBEsol against r²SCAN": {"on_each_member's_sign": {"agree": 3, "disagree": 0}, "on_each_pair's_order": {"agree": 3, "disagree": 0}, "mean_difference": -0.127, "mean_absolute_difference_as_percent_of_the_mean_size": 17.3, "mean_absolute_difference_in_changes_between_members_as_percent_of_their_mean_size": 6.0}}}, {"quantity": "C 1s binding energy from the clean face's vacuum level, in eV", "methods_and_checks": ["Plane-wave PAW DFT in VASP 6.6.1, as the difference of total energies with and without a core hole, corrected on a surface for the hole's periodic images. Each functional takes the same structure, which r²SCAN+rVV10 in our DFT code relaxed, mostly from a learned potential's proposal. Each element's binding energies are tied to one measured line, so the functionals' agreement on their size shows little, and it's their changes between members that test them. The runs have a frozen core, and on our test molecules r²SCAN's 2p shifts of Al, Si, P and S were on average 6 to 7% larger than all-electron PySCF's, by up to 0.6 eV, and some metals' were off by as large a share or more. A small shift whose initial- and final-state parts nearly cancel can be off by a larger one. A member with unlike atoms of an element gives the sort that its note names. Unless the quantity names an element, that atom can be of another element from one member to the next, as the one that binds comes first. Outside metals each face has its own zero, its vacuum level, so a change of binding energy between faces includes that of their potentials, and spectra wouldn't show it as it stands. Members can differ in their site and coverage, and their own records have the known errors."], "members": [{"member": "bare Si₀.₅Ge₀.₅(100), with buckled dimers (p(2×2))", "note": "1s of C in C6H18N3Sn, bonded to 3 H and N; its sort is unchecked against measurements", "r²SCAN": 290.46, "HSE06": 290.44, "PBEsol": 290.31}, {"member": "Si₀.₅Ge₀.₅(100)-(2×1), with one H on each dimer atom", "note": "1s of C in C2H6N, bonded to 3 H and N; its sort is unchecked against measurements", "r²SCAN": 289.8, "HSE06": 289.79, "PBEsol": 289.7}, {"member": "Si₀.₅Ge₀.₅(100), with OH on each dimer's Si and H on its Ge, on alternate sides of the row", "note": "1s of C in C8H26N4Sn, bonded to 3 H and N; its sort is unchecked against measurements", "r²SCAN": 290.1, "HSE06": 290.11, "PBEsol": 290.0}], "agreement": {"margin": 0.1, "all methods": {"on_each_member's_sign": {"agree": 3, "disagree": 0}, "on_each_pair's_order": {"agree": 3, "disagree": 0}}, "HSE06 against r²SCAN": {"on_each_member's_sign": {"agree": 3, "disagree": 0}, "on_each_pair's_order": {"agree": 3, "disagree": 0}, "mean_difference": -0.00667, "mean_absolute_difference_as_percent_of_the_mean_size": 0.0, "mean_absolute_difference_in_changes_between_members_as_percent_of_their_mean_size": 4.5}, "PBEsol against r²SCAN": {"on_each_member's_sign": {"agree": 3, "disagree": 0}, "on_each_pair's_order": {"agree": 3, "disagree": 0}, "mean_difference": -0.117, "mean_absolute_difference_as_percent_of_the_mean_size": 0.0, "mean_absolute_difference_in_changes_between_members_as_percent_of_their_mean_size": 7.6}}}, {"quantity": "shift from free Sn(NMe2)4's C bonded to 3 H and N, in eV", "methods_and_checks": ["Plane-wave PAW DFT in VASP 6.6.1, as the difference of total energies with and without a core hole, corrected on a surface for the hole's periodic images. Each functional takes the same structure, which r²SCAN+rVV10 in our DFT code relaxed, mostly from a learned potential's proposal. Each element's binding energies are tied to one measured line, so the functionals' agreement on their size shows little, and it's their changes between members that test them. The runs have a frozen core, and on our test molecules r²SCAN's 2p shifts of Al, Si, P and S were on average 6 to 7% larger than all-electron PySCF's, by up to 0.6 eV, and some metals' were off by as large a share or more. A small shift whose initial- and final-state parts nearly cancel can be off by a larger one. A member with unlike atoms of an element gives the sort that its note names. Unless the quantity names an element, that atom can be of another element from one member to the next, as the one that binds comes first. Outside metals each face has its own zero, its vacuum level, so a change of binding energy between faces includes that of their potentials, and spectra wouldn't show it as it stands. Members can differ in their site and coverage, and their own records have the known errors."], "members": [{"member": "bare Si₀.₅Ge₀.₅(100), with buckled dimers (p(2×2))", "note": "1s of C in C6H18N3Sn, bonded to 3 H and N; counted from free Sn(NMe2)4's C bonded to 3 H and N; its sort is unchecked against measurements", "r²SCAN": -0.5, "HSE06": -0.54, "PBEsol": -0.63}, {"member": "Si₀.₅Ge₀.₅(100)-(2×1), with one H on each dimer atom", "note": "1s of C in C2H6N, bonded to 3 H and N; counted from free Sn(NMe2)4's C bonded to 3 H and N; its sort is unchecked against measurements", "r²SCAN": -1.17, "HSE06": -1.2, "PBEsol": -1.24}, {"member": "Si₀.₅Ge₀.₅(100), with OH on each dimer's Si and H on its Ge, on alternate sides of the row", "note": "1s of C in C8H26N4Sn, bonded to 3 H and N; counted from free Sn(NMe2)4's C bonded to 3 H and N; its sort is unchecked against measurements", "r²SCAN": -0.86, "HSE06": -0.87, "PBEsol": -0.94}], "agreement": {"margin": 0.1, "all methods": {"on_each_member's_sign": {"agree": 3, "disagree": 0}, "on_each_pair's_order": {"agree": 3, "disagree": 0}}, "HSE06 against r²SCAN": {"on_each_member's_sign": {"agree": 3, "disagree": 0}, "on_each_pair's_order": {"agree": 3, "disagree": 0}, "mean_difference": -0.0267, "mean_absolute_difference_as_percent_of_the_mean_size": 3.2, "mean_absolute_difference_in_changes_between_members_as_percent_of_their_mean_size": 4.5}, "PBEsol against r²SCAN": {"on_each_member's_sign": {"agree": 3, "disagree": 0}, "on_each_pair's_order": {"agree": 3, "disagree": 0}, "mean_difference": -0.0933, "mean_absolute_difference_as_percent_of_the_mean_size": 11.1, "mean_absolute_difference_in_changes_between_members_as_percent_of_their_mean_size": 9.0}}}, {"quantity": "shift from the substrate's own line, of a surface atom that the species has changed, in eV", "methods_and_checks": ["Plane-wave PAW DFT in VASP 6.6.1, as the difference of total energies with and without a core hole, corrected on a surface for the hole's periodic images. Each functional takes the same structure, which r²SCAN+rVV10 in our DFT code relaxed, mostly from a learned potential's proposal. Each element's binding energies are tied to one measured line, so the functionals' agreement on their size shows little, and it's their changes between members that test them. The runs have a frozen core, and on our test molecules r²SCAN's 2p shifts of Al, Si, P and S were on average 6 to 7% larger than all-electron PySCF's, by up to 0.6 eV, and some metals' were off by as large a share or more. A small shift whose initial- and final-state parts nearly cancel can be off by a larger one. A member with unlike atoms of an element gives the sort that its note names. Unless the quantity names an element, that atom can be of another element from one member to the next, as the one that binds comes first. Outside metals each face has its own zero, its vacuum level, so a change of binding energy between faces includes that of their potentials, and spectra wouldn't show it as it stands. Members can differ in their site and coverage, and their own records have the known errors."], "members": [{"member": "bare Si₀.₅Ge₀.₅(100), with buckled dimers (p(2×2))", "note": "2p3/2 of surface Si bonded to 3 Ge, and to N of the species; its sort is unchecked against measurements", "r²SCAN": 0.51, "HSE06": 0.52, "PBEsol": 0.44}, {"member": "Si₀.₅Ge₀.₅(100)-(2×1), with one H on each dimer atom", "note": "2p3/2 of surface Si bonded to H, Si and Ge, and to N of the species; its sort is unchecked against measurements", "r²SCAN": 0.53, "HSE06": 0.53, "PBEsol": 0.4}, {"member": "Si₀.₅Ge₀.₅(100), with OH on each dimer's Si and H on its Ge, on alternate sides of the row", "note": "3d5/2 of surface Ge bonded to 3 Si, and to Sn of the species; its sort is unchecked against measurements", "r²SCAN": 0.17, "HSE06": 0.21, "PBEsol": 0.17}], "agreement": {"margin": 0.1, "all methods": {"on_each_member's_sign": {"agree": 3, "disagree": 0}, "on_each_pair's_order": {"agree": 2, "disagree": 0, "too_close_to_tell": 1}}, "HSE06 against r²SCAN": {"on_each_member's_sign": {"agree": 3, "disagree": 0}, "on_each_pair's_order": {"agree": 2, "disagree": 0, "too_close_to_tell": 1}, "mean_difference": 0.0167, "mean_absolute_difference_as_percent_of_the_mean_size": 4.1, "mean_absolute_difference_in_changes_between_members_as_percent_of_their_mean_size": 11.1}, "PBEsol against r²SCAN": {"on_each_member's_sign": {"agree": 3, "disagree": 0}, "on_each_pair's_order": {"agree": 2, "disagree": 0, "too_close_to_tell": 1}, "mean_difference": -0.0667, "mean_absolute_difference_as_percent_of_the_mean_size": 16.5, "mean_absolute_difference_in_changes_between_members_as_percent_of_their_mean_size": 36.1}}}]}